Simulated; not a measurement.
{"material": "amorphous Y₀.₆Lu₀.₄O₁.₅ on GaP", "family": "amorphous insulators on silicon, germanium and other cubic channels", "design": {"channel": "GaP", "host": "Y", "guest": "Lu", "share": 0.4, "nitrogen": 0}, "what": "one cell of amorphous Y₀.₆Lu₀.₄O₁.₅", "formula": "Lu16Y24O60", "method": "Quenched from the melt with the learned potential PET-MAD, which also gave the vibrations, and relaxed with its cell in r²SCAN (our DFT code). The gap with vibrations is from one snapshot, so its difference from the gap at rest is noisy. A gap is at Γ. It passes over one filled level for every 20 anions, and up to as many empty ones that are spread over fewer than ten atoms. The optical permittivity is from r²SCAN in VASP.", "check_against_measurements": {"summary": "This method failed its check, against internal photoemission from one group on 12 channels and photoemission from seven groups on silicon. Between channels, a change in the insulator's conduction edge over the channel's valence edge was 0.68 eV off (root mean square), where 0.5 was allowed and predicting no change gives 0.70. A change of insulator was 0.69 eV off for electrons, against 0.64, and 0.87 for holes, against 0.92. Without silica, both were about twice as far off as predicting no change. Against internal photoemission, the conduction edges of insulators other than silica lay 0.5 eV too low on silicon, on average, and 0.5 eV too high on germanium. Barriers for holes were 0.7 eV too high on average, and Al₂O₃'s and HfO₂'s on silicon 0.9 to 2.3 eV too high. Nine of the alloy channels weren't compared, SiGe among them. The channel's gap, which the barrier for electrons subtracts, is unchecked, as are the density, the permittivity and the bonds.", "properties": {}}, "caveats": ["By our own rule, a cell is partly crystallised if its cations' strongest Bragg peak is over half a perfect crystal's. Glassy ones have 0.15 to 0.4 of it, and some lie between.", "The hybrid's gaps of these glasses can miss those of real films by about 2 eV either way. Silica's is 9.9 eV against a measured 8.9 (Afanas'ev and Stesmans, 2000)."], "quench_ps": 13.8, "partly_crystallised": true, "density_g_cm3": 6.655, "optical_permittivity_zz": 3.779, "gap_ev": {"r2scan": 3.762, "hse06": 4.85, "dielectric_dependent_pbe0": 5.712, "dielectric_dependent_pbe0_with_vibrations": 5.336}, "cations": {"Lu": {"anions_around": 5.812, "median_bond_angstrom": 2.23}, "Y": {"anions_around": 6.167, "median_bond_angstrom": 2.291}}, "largest_force_left_ev_angstrom": 0.038, "structure_from_learned_potential": {"lattice_angstrom": [[11.368, 0.0, 0.0], [0.0, 11.368, 0.0], [0.0, 0.0, 11.368]], "sites_fractional": [["Y", 0.7468, 0.6614, 0.9083], ["Y", 0.3174, 0.6878, 0.2976], ["O", 0.1179, 0.7471, 0.2377], ["Lu", 0.7366, 0.8379, 0.1628], ["Lu", 0.8423, 0.2336, 0.5518], ["O", 0.3677, 0.5609, 0.8593], ["Y", 0.6793, 0.4669, 0.6521], ["Lu", 0.6263, 0.5699, 0.1805], ["O", 0.3028, 0.791, 0.6641], ["O", 0.1438, 0.8891, 0.5031], ["Y", 0.0081, 0.854, 0.3663], ["O", 0.9181, 0.0772, 0.7747], ["Y", 0.0439, 0.6678, 0.8643], ["Lu", 0.2194, 0.8947, 0.8043], ["O", 0.4473, 0.0213, 0.6458], ["O", 0.0559, 0.9944, 0.2199], ["O", 0.208, 0.7647, 0.9414], ["Y", 0.8474, 0.5566, 0.3813], ["O", 0.3703, 0.2731, 0.5375], ["O", 0.1378, 0.5697, 0.7271], ["Lu", 0.1972, 0.2367, 0.6098], ["Y", 0.6532, 0.2777, 0.3351], ["Y", 0.0611, 0.3455, 0.3638], ["O", 0.1924, 0.2349, 0.9953], ["O", 0.7134, 0.6955, 0.2981], ["O", 0.8348, 0.9147, 0.3043], ["O", 0.6243, 0.7266, 0.0547], ["O", 0.6693, 0.2777, 0.9807], ["Y", 0.0231, 0.0026, 0.623], ["O", 0.1844, 0.0709, 0.7238], ["Y", 0.539, 0.195, 0.6126], ["O", 0.5891, 0.3217, 0.7553], ["Lu", 0.3839, 0.1953, 0.3657], ["O", 0.5516, 0.1206, 0.4189], ["Lu", 0.4361, 0.6569, 0.7229], ["Y", 0.3809, 0.1475, 0.9751], ["Y", 0.8246, 0.7551, 0.6245], ["Y", 0.2279, 0.4293, 0.8826], ["O", 0.8025, 0.9943, 0.0573], ["Lu", 0.5801, 0.6934, 0.4467], ["O", 0.4828, 0.5227, 0.0731], ["O", 0.0356, 0.1803, 0.53], ["Y", 0.9021, 0.9285, 0.9057], ["Y", 0.7625, 0.2138, 0.8236], ["Lu", 0.638, 0.1057, 0.072], ["Y", 0.1654, 0.8787, 0.0951], ["O", 0.4806, 0.5888, 0.3225], ["O", 0.4659, 0.1677, 0.1523], ["O", 0.0516, 0.8311, 0.7409], ["O", 0.469, 0.3584, 0.3225], ["O", 0.3549, 0.8018, 0.1444], ["O", 0.6702, 0.3238, 0.5201], ["O", 0.0885, 0.5164, 0.9765], ["O", 0.6082, 0.5756, 0.8017], ["O", 0.7461, 0.2059, 0.1825], ["O", 0.1228, 0.3194, 0.7585], ["O", 0.4377, 0.8259, 0.3937], ["Y", 0.8322, 0.3513, 0.0924], ["Lu", 0.1523, 0.1534, 0.162], ["O", 0.7348, 0.6088, 0.5311], ["O", 0.2523, 0.5309, 0.195], ["Y", 0.7094, 0.9858, 0.4548], ["O", 0.732, 0.5056, 0.022], ["O", 0.7598, 0.8368, 0.8012], ["O", 0.2704, 0.6186, 0.4669], ["O", 0.5508, 0.0632, 0.9043], ["Y", 0.1471, 0.7011, 0.5805], ["Y", 0.4262, 0.7001, 0.9957], ["O", 0.2348, 0.2772, 0.2741], ["O", 0.9109, 0.2485, 0.9494], ["O", 0.8822, 0.9167, 0.5322], ["O", 0.3928, 0.3364, 0.961], ["O", 0.8051, 0.1439, 0.3951], ["O", 0.7342, 0.4403, 0.2646], ["O", 0.0878, 0.988, 0.9455], ["O", 0.499, 0.5552, 0.5737], ["O", 0.9832, 0.4894, 0.2558], ["O", 0.9722, 0.6862, 0.482], ["Lu", 0.5597, 0.4225, 0.9199], ["Y", 0.586, 0.9344, 0.7549], ["O", 0.8844, 0.6054, 0.7546], ["O", 0.9149, 0.4026, 0.485], ["O", 0.4721, 0.8021, 0.8383], ["O", 0.6407, 0.835, 0.5704], ["Lu", 0.3409, 0.9253, 0.5212], ["O", 0.8395, 0.3466, 0.7091], ["Lu", 0.0608, 0.1711, 0.8723], ["Lu", 0.3774, 0.4645, 0.4655], ["Y", 0.0014, 0.4493, 0.6596], ["Lu", 0.8818, 0.0843, 0.2276], ["O", 0.1659, 0.3988, 0.5193], ["O", 0.2885, 0.0254, 0.0957], ["O", 0.3061, 0.0309, 0.3676], ["O", 0.6111, 0.9617, 0.2039], ["Lu", 0.087, 0.5846, 0.1476], ["O", 0.7065, 0.1011, 0.6441], ["O", 0.9914, 0.2383, 0.2119], ["Y", 0.4259, 0.9587, 0.2325], ["Y", 0.3727, 0.3888, 0.158], ["O", 0.9147, 0.7488, 0.9956]]}, "structure_after_r2scan": {"lattice_angstrom": [[11.192, 0.335, 0.247], [0.335, 11.511, 0.076], [0.247, 0.076, 11.429]], "sites_fractional": [["Y", 0.7462, 0.6603, 0.9094], ["Y", 0.3105, 0.6899, 0.3048], ["O", 0.1111, 0.7505, 0.2375], ["Lu", 0.7406, 0.8359, 0.159], ["Lu", 0.8449, 0.2321, 0.5529], ["O", 0.371, 0.5549, 0.8602], ["Y", 0.6818, 0.4683, 0.6489], ["Lu", 0.6288, 0.5723, 0.1798], ["O", 0.3044, 0.7849, 0.6573], ["O", 0.1469, 0.8788, 0.497], ["Y", 0.0031, 0.8529, 0.3725], ["O", 0.9171, 0.072, 0.7762], ["Y", 0.0454, 0.6619, 0.8652], ["Lu", 0.2287, 0.8831, 0.8102], ["O", 0.4468, 0.0306, 0.6463], ["O", 0.0625, 0.9994, 0.2266], ["O", 0.2053, 0.7524, 0.9515], ["Y", 0.8502, 0.562, 0.3805], ["O", 0.3714, 0.2841, 0.5312], ["O", 0.1424, 0.5578, 0.7276], ["Lu", 0.1979, 0.2266, 0.6021], ["Y", 0.6657, 0.288, 0.3388], ["Y", 0.0558, 0.3442, 0.3619], ["O", 0.1905, 0.2222, 0.9881], ["O", 0.7148, 0.6963, 0.2957], ["O", 0.8279, 0.9176, 0.304], ["O", 0.6221, 0.7277, 0.0581], ["O", 0.6645, 0.2802, 0.9818], ["Y", 0.0253, 0.9941, 0.6244], ["O", 0.1894, 0.0519, 0.7118], ["Y", 0.5365, 0.2035, 0.6147], ["O", 0.5834, 0.3279, 0.7549], ["Lu", 0.3945, 0.2008, 0.3588], ["O", 0.5622, 0.1313, 0.4206], ["Lu", 0.4401, 0.6588, 0.7293], ["Y", 0.3827, 0.1478, 0.9756], ["Y", 0.8226, 0.7534, 0.6261], ["Y", 0.2295, 0.4228, 0.8723], ["O", 0.8073, 0.994, 0.0587], ["Lu", 0.5808, 0.7035, 0.4475], ["O", 0.4868, 0.5231, 0.0752], ["O", 0.0338, 0.1692, 0.5346], ["Y", 0.9009, 0.9231, 0.9013], ["Y", 0.7576, 0.2101, 0.823], ["Lu", 0.6369, 0.1071, 0.0755], ["Y", 0.1631, 0.8814, 0.0968], ["O", 0.4864, 0.5938, 0.3301], ["O", 0.4539, 0.1662, 0.1531], ["O", 0.0549, 0.8241, 0.7464], ["O", 0.4774, 0.3624, 0.3113], ["O", 0.349, 0.8011, 0.1507], ["O", 0.6594, 0.3317, 0.5224], ["O", 0.0932, 0.5113, 0.978], ["O", 0.6103, 0.5831, 0.802], ["O", 0.7403, 0.2052, 0.1807], ["O", 0.128, 0.3075, 0.7565], ["O", 0.428, 0.8273, 0.3958], ["Y", 0.83, 0.3454, 0.0835], ["Lu", 0.1564, 0.1568, 0.1642], ["O", 0.7356, 0.6152, 0.5344], ["O", 0.2636, 0.5488, 0.1852], ["Y", 0.712, 0.995, 0.4642], ["O", 0.7351, 0.5039, 0.0171], ["O", 0.7548, 0.838, 0.8027], ["O", 0.2651, 0.5989, 0.4645], ["O", 0.5632, 0.0704, 0.9007], ["Y", 0.1489, 0.6958, 0.584], ["Y", 0.4129, 0.6946, 0.0025], ["O", 0.2346, 0.2834, 0.2677], ["O", 0.9092, 0.2415, 0.9423], ["O", 0.8838, 0.9148, 0.536], ["O", 0.3901, 0.3369, 0.9645], ["O", 0.8136, 0.1474, 0.3954], ["O", 0.7467, 0.4439, 0.262], ["O", 0.0886, 0.9786, 0.9409], ["O", 0.5039, 0.566, 0.576], ["O", 0.0008, 0.499, 0.2654], ["O", 0.9742, 0.686, 0.4871], ["Lu", 0.5562, 0.4278, 0.9176], ["Y", 0.5777, 0.9355, 0.7593], ["O", 0.8889, 0.6078, 0.7565], ["O", 0.9004, 0.4033, 0.4852], ["O", 0.4424, 0.815, 0.8434], ["O", 0.6363, 0.8414, 0.5721], ["Lu", 0.3357, 0.9324, 0.5278], ["O", 0.8377, 0.3432, 0.7095], ["Lu", 0.0642, 0.1603, 0.868], ["Lu", 0.4043, 0.4698, 0.463], ["Y", 0.0015, 0.4444, 0.6586], ["Lu", 0.883, 0.0837, 0.2257], ["O", 0.1394, 0.3848, 0.5238], ["O", 0.2899, 0.0207, 0.0901], ["O", 0.3081, 0.0462, 0.3783], ["O", 0.6009, 0.9584, 0.191], ["Lu", 0.0912, 0.593, 0.1438], ["O", 0.7102, 0.1078, 0.6397], ["O", 0.9868, 0.2414, 0.2067], ["Y", 0.4169, 0.955, 0.2322], ["Y", 0.3726, 0.3912, 0.1542], ["O", 0.9066, 0.7456, 0.9987]]}, "run_times": ["r²SCAN and HSE06 on the channel's crystal in our DFT code (8 atoms): 15 s on 16 vCPUs (AMD EPYC).", "melt, quench and vibrations of the glass with PET-MAD, 6 runs (100 atoms): 1,882 to 2,860 s each on 4 vCPUs (AMD EPYC).", "r²SCAN relaxation of the glass in our DFT code, 6 runs (100 atoms): 301 to 1,227 s each on 16 vCPUs (AMD EPYC, Intel Xeon).", "levels of the glass in our DFT code, once with HSE06 and twice with dielectric-dependent PBE0, 6 runs (100 atoms): 494 to 802 s each on 16 vCPUs (AMD EPYC, Intel Xeon).", "melt and quench of the insulator on the channel with PET-MAD, 10 runs (215 atoms): 1,007 to 3,226 s each on 16 vCPUs (AMD EPYC).", "r²SCAN relaxation of the stack in our DFT code, 10 runs (215 atoms): 233 to 725 s each on 16 vCPUs (AMD EPYC, Intel Xeon)."]}